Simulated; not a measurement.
{"formula": "ScCo2", "space_group": "Fd-3m", "property": "relaxed structure and ground state", "method": {"name": "optB86b-vdW", "program": "VASP 6.6.1", "in_general": "The crystal is relaxed with density functional theory in VASP, a plane-wave PAW code, using optB86b-vdW, a nonlocal van der Waals functional, with spin. DFT starts from a learned potential's guess (PET-MAD or PET-OMat) where that lies near the starting structure, and from the starting structure too where the guess goes far. A few collinear magnetic orders are tried wherever a moment survives, and the relaxation keeps the starting symmetry unless such an order lowers it. All this is at 0 K, for perfectly ordered crystals, without zero-point energy, spin–orbit coupling or a Hubbard U. VASP gives the energies, forces and stresses, and our own optimiser moves the atoms and the cell, with the stress corrected for the finite cutoff.", "caveats": ["This functional's exchange is a GGA's, which makes a magnetic insulator's gap far too narrow, or closes it. In our test rev-vdW-DF2 gave NiCl₂ 1.0 eV, where HSE06 gave 4.2."]}, "notes": ["This functional's exchange is a GGA's, which makes a magnetic insulator's gap far too narrow, or closes it. In our test rev-vdW-DF2 gave NiCl₂ 1.0 eV, where HSE06 gave 4.2."], "values": {"volume_Å3_per_atom": 13.23, "density_g_per_cm3": 6.81, "formation_energy_eV_per_atom": -0.378, "band_gap_eV": 0.0, "magnetic_order": "ferromagnetic", "net_spin_moment_μB_per_formula_unit": 1.64, "largest_atomic_spin_moment_μB": 1.02}, "structure": {"origin_choice": 2, "cell": {"a": 6.822}, "sites": [["Sc", "8a", 0.125, 0.125, 0.125], ["Co", "16d", 0.5, 0.5, 0.5]], "relaxed_in": "optB86b-vdW", "starting_structure": "a measured one from the Crystallography Open Database", "before_relaxation": {"space_group": "Fd-3m", "origin_choice": 2, "cell": {"a": 6.89}, "sites": [["Sc", "8a", 0.125, 0.125, 0.125], ["Co", "16d", 0.5, 0.5, 0.5]]}}, "measured": ["Measured at an unlisted temperature: a = 6.890 Å (Voprosy Teorii i Primeneniya Redkozem Metal., Akad. Nauk SSSR 1983, 153, 1964; COD 1524430). The relaxed volume is 2.9% smaller."], "notes_on_the_results": {"notes": ["Relaxed ScCo₂: space group Fd-3m, 6 atoms in the primitive cell, 13.23 Å³ per atom, 6.81 g/cm³", "Neighbours: Sc has 12 Co at 2.83 Å and 4 Sc at 2.95 Å. Co has 6 Co at 2.41 Å and 6 Sc at 2.83 Å [icosahedron].", "Formation energy: −0.378 eV per atom, from hcp Sc (space group P6_3/mmc) and ferromagnetic hcp Co (space group P6_3/mmc).", "Magnetism: ferromagnetic, with a net moment of 1.64 μB per formula unit (μ₀M = 0.482 T). The moments within atomic spheres, whose radii are about 0.4 of each atom's shortest bond and so grow with it, are Sc −0.20, Co 1.02 μB.", "This is the lowest state found from seven collinear starts. On the structure relaxed from parallel spins, rougher runs with fewer k-points give the states these energies in meV per Co, by the share of Co–Co pairs that are opposed: parallel, 0; half at 4.18 Å (0.6 μB on only 3/4 of the Co), +7.3; half at 4.18 Å (0.5 μB on only 3/4 of the Co), +7.7; no moments, +8.9. With each relaxed and with the full k-points, the best other state lies 4.2 meV per Co higher.", "Band gap (optB86b-vdW): none, so it is a metal. The density of states at the Fermi level, averaged over about 0.1 eV, is 1.02 per eV per atom. Its spin polarisation is 32%, in favour of the minority spin."]}, "run_times": {"this_calculation": ["VASP, optB86b-vdW single point, 14 runs: from 32 s (6 atoms, 7×7×7 k-mesh, light settings) to 20 min (12 atoms, 256 k-points, spin-polarised, light settings) on 16 vCPUs, summing to 65 min.", "The learned potential PET-OMat, finite-difference Hessian to precondition DFT's relaxation, 5 runs: from 7 s to 11 s (both of those: 12 atoms) on 4 vCPUs (AMD EPYC), summing to 42 s.", "VASP, optB86b-vdW relaxation, 5 runs: from 3.8 min (6 atoms, 6×6×6 k-mesh, 6 steps) to 67 min (12 atoms, 196 k-points, spin-polarised, 6 steps) on 16 vCPUs (AMD EPYC), summing to 1.8 h.", "VASP, optB86b-vdW single point with band energies (6 atoms, 8×8×8 k-mesh, bands at 68 k-points, spin-polarised): 3.7 min on 16 vCPUs (AMD EPYC).", "Together these used 47 vCPU-hours."]}}